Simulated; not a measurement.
{"formula": "Nb4AlB", "space_group": "P4/mcc", "property": "plasma frequency and Fermi velocity", "method": {"name": "r²SCAN", "program": "The DFT code and BoltzTraP2 26.3.1", "known_error": "In our tests on 28 metals, its plasma frequencies missed the measured ones by 13% in the median and were mostly too high, most of all in the magnets Fe and FeSn, at 1.7 and 2.6 times the measured."}, "notes": ["BoltzTraP2 interpolated the bands from 273 irreducible k-points. The sums over the Fermi surface are at 300 K, without spin–orbit coupling. The plasma frequency is Drude's, unscreened. All electrons are taken to have one mean free path λ, which isn't calculated. Correlations that make electrons heavier are left out."], "values": {"plasma_frequency_eV": 3.1, "rms_fermi_velocity_1e5_m_per_s": 3.24, "resistivity_times_mean_free_path_1e-16_ohm_m2": 17.6, "lowest_plasma_frequency_eV": 2.81, "highest_plasma_frequency_eV": 3.61, "resistivity_times_mean_free_path_along_best_axis_1e-16_ohm_m2": 13.8, "resistivity_times_mean_free_path_along_worst_axis_1e-16_ohm_m2": 20.5}, "structure": {"cell": {"a": 6.06, "c": 5.081}, "sites": [["Nb", "8m", 0.1843, 0.3642, 0], ["Al", "2a", 0, 0, 0.25], ["B", "2c", 0.5, 0.5, 0.25]], "relaxed_in": "r²SCAN", "starting_structure": "a calculated one from the Alexandria database"}, "ground_state": {"method": "r²SCAN", "program": "dft", "energy_above_hull_meV_per_atom": 57, "magnetic_order": "none"}, "notes_on_the_results": {"notes": ["The plasma frequency is 2.81 eV in the ab plane and 3.61 along c, with a root mean square of 3.10. On their own k-mesh, these sums have 0.54 states per eV and atom at the Fermi level.", "The resistivity times λ is 20.5 × 10⁻¹⁶ Ω m² in the ab plane and 13.8 along c, with a harmonic mean of 17.6."]}, "run_times": {"this_property": ["r²SCAN single point with band energies (12 atoms, 250 k-points, bands at 54 k-points): 14 s on 4 vCPUs (AMD EPYC).", "r²SCAN single point with band energies, 4 runs (12 atoms, 250 k-points): from 10 s (bands at 120 k-points) to 13 s (bands at 320 k-points) on 16 vCPUs (AMD EPYC), summing to 45 s.", "BoltzTraP2, band interpolation and Boltzmann transport, 3 runs (12 atoms, 6 bands): from 2 s (54 irreducible k-points) to 3 s (273 irreducible k-points) on 4 vCPUs (AMD EPYC), summing to 8 s.", "Together these used 13 vCPU-minutes."]}}